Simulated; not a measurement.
{"step": "H in the O vacancy + H on a nearby anion → the vacancy + H₂, in a cell of charge +2", "site": "a vacancy of O", "place": "0.8 Å into the amorphous Al₂SiO₅ from interface 1, the Ga face, (0001), of GaN under Al₂SiO₅", "stack": "Al₂SiO₅ on GaN(0001)", "series": ["the reactions of one O vacancy (at O160, a vacancy of O) in a stack of Al₂SiO₅ on GaN(0001), by the reagent"], "model": "The clean cell has 275 atoms and is 11.5 × 11.5 Å in the plane. It repeats 13 Å of GaN and 11 Å of amorphous Al₂SiO₅, with no vacuum. The cell is a periodic stack of 13 Å of GaN(0001), at its own r²SCAN lattice in the plane, and 11 Å of amorphous Al₂SiO₅, of about 2.8 g/cm³. The channel's two faces have 14 Ga–O, 7 N–Al, 5 N–Si, 3 N–H and 1 Ga–H bonds. The film has just enough oxygen to close every shell. The learned potentials NEP89 and PET-MAD melted the film and cooled it over about 110 ps, with restraints that kept the faces' chosen bonds, the layers and a small dipole, and kept it from crystallising. It was chosen from several such quenches for a clean gap and a weak field in the channel, in r²SCAN. r²SCAN made and undid 12 defects in it, to let it settle, and relaxed its atoms and its period. A real interface has many local structures, and this is only one model.", "method": "Plane-wave PAW DFT in our DFT code, with waves that fade out about a cutoff of 510 eV and end at 561, the one k-point (¼, ¼, ¼) and 0.01 eV of Gaussian smearing. A model of springs sketched routes for this step, with its possible partners and the sides from which they meet. A learned potential followed those, and proposed 4 routes. The meta-GGA r²SCAN took a single point at each one's top, and relaxed the ends of each, with all atoms free in a fixed lattice. It ran a climbing-image nudged elastic band of five inner images on 3 of them, and the one with about the lowest top is given, with a preference for the named bonds and for low ends. The screened hybrid HSE06 then relaxed that route's ends and band again. The values in the double range-separated hybrid HISS are single points on HSE06's structures. A charge's periodic images are removed by this study's own solution of Komsa and Pasquarello's model for layered dielectrics. A band edge is the bulk's in the same functional, lined up by the potential in its layer. Every functional's start, top and end were solved with a search for lower electronic states. This is one step at one site of one model, and another mechanism can be lower. The energies have no vibrations, tunnelling or temperature.", "known_errors": "Against 10 measured activation energies of H₂'s reaction with dangling bonds and of the H's loss, with zero-point terms, HSE06 was 0.35 eV off on average (16% of their size). That missed our marks, but beat predicting no change between like cases. The others' mean misses were: HISS 0.36 eV (17%), r²SCAN 0.39 eV (18%). At the Si and Ge of a channel, its barriers counted from H₂ in the gas were on average 0.33 eV too low (21%), and its energies to free an H atom 0.48 eV too high (18%). Some of the measured barriers count from H₂ dissolved in the oxide, which could move that first error by 0.1 eV (6%) either way. Those are all in Si, SiGe, SiC or SiO₂, and no other material's, passivant's or step's energy was checked. In 162 cases drawn at random, a wider search from another seed found a top over 0.1 eV lower in r²SCAN for 11, by up to 1.05 eV (65% of its barrier). In 124 cases, VASP's r²SCAN barrier on the same structures differed by 0.01 eV on average (0.9%).", "notes": ["In r²SCAN another route's start, with the reactants placed otherwise, lies 0.60 eV under this one's, so the barrier from there is that much higher."], "conventions": "The reaction energy is the end's less the start's. Each is this route's own local minimum, with the reactants or the products side by side, and their lowest form can lie well under it. Atoms keep their numbers in the clean stack, but for added ones and the site's own H, which follow those, and z runs across the layers. Each near atom is given in one periodic image, so a bond may cross the cell's edge. An IAO charge is an atom's charge in our DFT code's intrinsic atomic orbitals. This thin cell's gap is wider than the bulk's, so it can hold a carrier on atoms that it would leave in a thick layer.", "bonds_in_HSE06": {"broken": ["Ga145–H276", "O197–H277"], "formed": ["H276–H277"]}, "barrier_eV": {"HSE06": 1.42, "HISS": 1.58, "r²SCAN": 1.28}, "reverse_barrier_eV": {"HSE06": 0.42, "HISS": 0.59, "r²SCAN": 0.36}, "reaction_energy_eV": {"HSE06": 1.0, "HISS": 0.99, "r²SCAN": 0.93}, "agreement_of_the_functionals": {"spread_of_the_barrier": "0.30 eV, or 21% of HSE06's barrier", "all_give_the_reaction_energy_one_sign": true}, "paths": {"HSE06": {"distance_along_it_angstrom": [0.0, 0.42, 1.14, 1.78, 2.34, 2.85, 3.29], "uncorrected_energy_eV": [0.0, 0.04, 0.38, 1.44, 1.14, 1.05, 1.01], "lengths_angstrom": {"Ga145–H276": [1.61, 1.59, 1.6, 1.92, 2.06, 2.11, 2.16], "Al192–H276": [3.16, 3.11, 3.0, 2.77, 2.84, 2.92, 2.87], "O197–H277": [1.03, 1.01, 0.98, 1.36, 1.86, 2.19, 2.52], "Al212–H276": [2.11, 2.29, 2.59, 2.66, 2.65, 2.66, 2.66], "H276–H277": [2.33, 2.23, 1.77, 0.98, 0.77, 0.76, 0.76]}}, "r²SCAN": {"distance_along_it_angstrom": [0.0, 0.64, 1.17, 1.8, 2.26, 2.85, 3.29], "uncorrected_energy_eV": [0.0, 0.1, 0.39, 1.3, 1.08, 0.98, 0.95], "lengths_angstrom": {"Ga145–H276": [1.6, 1.58, 1.59, 1.89, 2.02, 2.09, 2.14], "Al192–H276": [3.15, 3.09, 3.01, 2.78, 2.83, 2.93, 2.87], "O197–H277": [1.04, 1.0, 0.99, 1.36, 1.78, 2.18, 2.51], "Al212–H276": [2.12, 2.41, 2.6, 2.67, 2.67, 2.68, 2.68], "H276–H277": [2.32, 2.12, 1.74, 0.98, 0.78, 0.76, 0.76]}}}, "hydrogen's_vibrations_in_r²SCAN": {"moving_atoms_with_all_others_held": ["H276", "H277"], "harmonic_modes_per_cm": {"start": [677, 794, 945, 1293, 1786, 2331], "top": ["763i", 540, 774, 1118, 1318, 1588], "end": [286, 427, 515, 569, 669, 4161]}, "zero_point_energy_to_add_eV": {"barrier": {"H": -0.154, "D": -0.109}, "reverse_barrier": {"H": -0.08, "D": -0.057}, "reaction_energy": {"H": -0.074, "D": -0.053}}}, "rates": {"about": "Estimates as (kT/h) exp(−barrier/kT), with any zero-point term above, and with no entropy or tunnelling. They are for atoms that already lie as at that end, so the supply of a reactant isn't in them. A barrier under 0.15 eV has none, nor has a path with no top between its ends, or an end that is held or that lies over a dip. The isotope ratio is from the harmonic partition functions of the modes above. An error of 0.1 eV is a factor of 18 at 125 °C, and of 6 at 400 °C.", "forward at 125 °C": {"log10_per_second": {"HSE06": -3.1, "HISS": -5.1, "r²SCAN": -1.3}, "spread_in_decades": 3.8, "rate_over_that_with_D_for_every_moving_H": 3.7}, "forward at 400 °C": {"log10_per_second": {"HSE06": 3.7, "HISS": 2.5, "r²SCAN": 4.7}, "spread_in_decades": 2.2, "rate_over_that_with_D_for_every_moving_H": 2.2}, "reverse at 125 °C": {"log10_per_second": {"HSE06": 8.6, "HISS": 6.5, "r²SCAN": 9.4}, "spread_in_decades": 2.9, "rate_over_that_with_D_for_every_moving_H": 3.1}, "reverse at 400 °C": {"log10_per_second": {"HSE06": 10.6, "HISS": 9.3, "r²SCAN": 11.1}, "spread_in_decades": 1.8, "rate_over_that_with_D_for_every_moving_H": 2.4}}, "electrons_in_HSE06": {"gap of GaN, eV": 3.21, "start": {"iao_charges": {"H276": -0.18, "H277": 0.41, "Al192": 1.37, "Ga145": 0.74, "Al212": 1.32, "O197": -0.77}}, "top": {"iao_charges": {"H276": -0.18, "H277": 0.29, "Al192": 1.35, "Ga145": 0.85, "Al212": 1.35, "O197": -0.82}, "localised orbitals over the valence edge of GaN": [{"eV": 4.01, "spin": "both", "filling": 0.0, "largest_shares": {"Ga145": 0.16, "H277": 0.1, "H276": 0.09, "N131": 0.05}}]}, "end": {"iao_charges": {"H276": 0.06, "H277": 0.09, "Al192": 1.35, "Ga145": 0.9, "Al212": 1.35, "O197": -0.92}}}, "ends_in_HSE06": {"start": [{"atom": "H276", "bonds_angstrom": {"Ga145": 1.611}}, {"atom": "H277", "bonds_angstrom": {"O197": 1.027}}, {"atom": "Al192", "bonds_angstrom": {"O155": 1.742, "O159": 1.771, "O197": 1.833, "O214": 1.839}, "bond_angles_degrees": [95.6, 104.1, 107.9, 110.6, 116.6, 118.4]}, {"atom": "Ga145", "bonds_angstrom": {"H276": 1.611, "N131": 1.942, "N127": 1.949, "N130": 1.949}, "bond_angles_degrees": [105.3, 109.0, 109.9, 109.9, 110.0, 112.6]}, {"atom": "Al212", "bonds_angstrom": {"O164": 1.748, "O161": 1.8, "O249": 1.804, "O247": 1.81}, "bond_angles_degrees": [84.1, 95.5, 101.9, 113.2, 119.2, 135.5]}, {"atom": "O197", "bonds_angstrom": {"H277": 1.027, "Si199": 1.678, "Al192": 1.833}, "bond_angles_degrees": [110.8, 123.3, 125.4]}], "end": [{"atom": "H276", "bonds_angstrom": {"H277": 0.758}}, {"atom": "H277", "bonds_angstrom": {"H276": 0.758}}, {"atom": "Al192", "bonds_angstrom": {"O197": 1.705, "O155": 1.765, "O159": 1.802, "O214": 1.848}, "bond_angles_degrees": [99.9, 108.0, 109.5, 110.7, 113.6, 114.2]}, {"atom": "Ga145", "bonds_angstrom": {"N131": 1.879, "N127": 1.881, "N130": 1.882}, "bond_angles_degrees": [116.1, 118.3, 119.0]}, {"atom": "Al212", "bonds_angstrom": {"O164": 1.737, "O249": 1.746, "O247": 1.753, "O161": 1.79}, "bond_angles_degrees": [87.7, 99.2, 101.0, 116.6, 127.0, 127.1]}, {"atom": "O197", "bonds_angstrom": {"Si199": 1.586, "Al192": 1.705}, "bond_angles_degrees": [128.9]}]}, "near_atoms_in_HSE06_angstrom": {"start": {"H277": [0.4, -0.02, 1.05], "H276": [0.4, 0.66, -1.18], "O197": [-0.23, -0.81, 1.23], "O249": [1.3, 1.19, 1.06], "Al192": [-0.58, -2.12, -0.01], "O159": [0.96, -2.32, -0.86], "O155": [-1.98, -1.63, -0.92], "Si199": [-0.68, -0.86, 2.85], "Ga145": [0.32, 0.49, -2.78], "Al212": [1.02, 2.43, -0.22], "O201": [-1.75, 2.27, 1.08], "O161": [-0.42, 3.14, -1.04], "O225": [-0.73, 0.61, 3.41], "Si215": [2.4, 1.44, 2.21], "N127": [-1.46, -0.03, -3.39], "O164": [2.56, 2.45, -1.05], "O270": [2.27, -2.53, 1.7], "O214": [-0.82, -3.47, 1.22], "N130": [1.64, -0.81, -3.38], "Al172": [2.24, -3.14, 0.13], "Al265": [-1.0, 3.73, 0.57], "O248": [-2.01, -1.79, 2.93], "O266": [0.42, -1.72, 3.7], "O211": [2.76, 0.04, 2.96], "N131": [0.78, 2.24, -3.5], "O247": [0.82, 3.82, 0.92], "Al206": [3.9, 1.54, -0.33], "O162": [-0.85, -4.39, -1.14], "Si272": [-0.37, -4.79, 0.3], "Ga112": [-1.46, -0.05, -5.37], "Ga115": [1.62, -0.82, -5.36], "H165": [1.68, 5.32, -1.28], "N100": [0.3, 0.43, -6.02]}, "top, those over 0.1 Å from the start": {"H277": [0.0, 0.0, 0.0], "H276": [0.14, 0.33, -0.91], "O197": [-0.34, -0.81, 1.04], "O249": [1.41, 1.34, 1.05], "Al192": [-0.64, -2.19, -0.05], "O155": [-2.04, -1.69, -0.97], "Si199": [-0.65, -0.79, 2.66], "Al212": [1.16, 2.64, -0.1], "O161": [-0.33, 3.11, -0.97], "O225": [-0.71, 0.64, 3.31], "O266": [0.42, -1.66, 3.58], "O247": [0.81, 3.95, 1.03]}, "end, those over 0.1 Å from the start": {"H277": [0.53, 0.2, -0.93], "H276": [-0.13, 0.55, -1.02], "O249": [1.43, 1.34, 0.99], "Ga145": [0.3, 0.43, -3.14], "Al212": [1.19, 2.68, -0.1], "O161": [-0.31, 3.1, -0.98], "O247": [0.82, 3.97, 1.02], "O162": [-0.82, -4.49, -1.18]}}, "other_routes_in_r²SCAN": ["Its top lies 0.14 eV over the given one's.", "Its top lies 0.09 eV over the given one's."], "run_times": ["r²SCAN relaxation in our DFT code (275 atoms): 123 s on 16 vCPUs (AMD EPYC).", "r²SCAN single point with a search for lower states in our DFT code, 4 runs (275 to 276 atoms): 134 to 242 s each on 16 vCPUs (AMD EPYC, Intel Xeon).", "sketches of the reaction's routes from a model of springs: 4 s on 2 vCPUs (AMD EPYC).", "searches for saddles and their ends with a learned potential, and not DFT (276 atoms): 32 s on one shared H100.", "r²SCAN single point in our DFT code, 4 runs (276 atoms): 61 to 215 s each on 16 vCPUs (AMD EPYC, Intel Xeon).", "r²SCAN relaxation of a reaction's end in our DFT code, 8 runs (276 atoms): 95 to 368 s each on 16 vCPUs (AMD EPYC, Intel Xeon).", "r²SCAN elastic band in our DFT code, 3 runs (276 atoms): 985 to 4,915 s each on 16 vCPUs (AMD EPYC, Intel Xeon, Intel Xeon 6975P-C).", "HSE06 relaxation in our DFT code (275 atoms): 426 s on 16 vCPUs (AMD EPYC).", "HSE06 single point with a search for lower states in our DFT code (275 atoms): 43 s on one H200.", "HSE06 relaxation of a reaction's end in our DFT code, 2 runs (276 atoms): 467 to 579 s each on 16 vCPUs (Intel Xeon).", "HSE06 elastic band in our DFT code (276 atoms): 4,010 s on 32 vCPUs (Intel Xeon).", "HSE06 single point with a search for lower states in our DFT code, 3 runs (276 atoms): 711 to 1,178 s each on 32 vCPUs (AMD EPYC, Intel Xeon).", "HISS single point with a search for lower states in our DFT code, 3 runs (276 atoms): 766 to 969 s each on 32 vCPUs (AMD EPYC, Intel Xeon).", "HISS single point with a search for lower states in our DFT code (275 atoms): 75 s on one H100.", "r²SCAN displacements of hydrogen in our DFT code, 3 runs (276 atoms): 543 to 642 s each on 16 vCPUs (AMD EPYC 9755, Intel Xeon)."]}